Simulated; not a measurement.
{"formula": "TiB", "space_group": "Pnma", "property": "Raman spectrum", "method": {"name": "harmonic modes at Γ, from force constants by perturbation theory in r²SCAN", "program": "The DFT code, with our own scripts for the modes and their symmetries", "known_error": "In our tests on 8 metals, half of 23 measured Raman lines were met within 2.1%, but three were 13 to 15% off."}, "notes": ["The lines' areas aren't calculated.", "The k-points can move a metal's low modes far: in our tests a denser mesh raised one by half in one metal, and made a large imaginary one real in another."], "caution": "Some of these results are doubtful; see the notes after them.", "structure": {"cell": {"a": 6.102, "b": 3.048, "c": 4.557}, "sites": [["Ti", "4c", 0.1776, 0.25, 0.1225], ["B", "4c", 0.0301, 0.25, 0.5995]], "relaxed_in": "r²SCAN", "starting_structure": "a measured one from the Crystallography Open Database"}, "values": {"lines_allowed_by_symmetry": 12, "strongest_line_cm-1": null, "strongest_line_percent_of_area": null, "strongest_line_efficiency_1e-9_per_cm_per_sr": null, "total_efficiency_1e-9_per_cm_per_sr": null, "lines": [{"frequency_cm-1": 269, "symmetry": "Ag", "kinetic_energy_and_motion": "Ti 99%"}, {"frequency_cm-1": 281, "symmetry": "B3g", "kinetic_energy_and_motion": "Ti 100%"}, {"frequency_cm-1": 302, "symmetry": "B2g", "kinetic_energy_and_motion": "Ti 99%"}, {"frequency_cm-1": 312, "symmetry": "B1g", "kinetic_energy_and_motion": "Ti 99%"}, {"frequency_cm-1": 318, "symmetry": "Ag", "kinetic_energy_and_motion": "Ti 100%"}, {"frequency_cm-1": 350, "symmetry": "B2g", "kinetic_energy_and_motion": "Ti 98%"}, {"frequency_cm-1": 579, "symmetry": "Ag", "kinetic_energy_and_motion": "B 99%"}, {"frequency_cm-1": 623, "symmetry": "B2g", "kinetic_energy_and_motion": "B 100%"}, {"frequency_cm-1": 642, "symmetry": "Ag", "kinetic_energy_and_motion": "B 100%; stretches B–B"}, {"frequency_cm-1": 644, "symmetry": "B2g", "kinetic_energy_and_motion": "B 98%; stretches B–B"}, {"frequency_cm-1": 755, "symmetry": "B1g", "kinetic_energy_and_motion": "B 99%; stretches B–B"}, {"frequency_cm-1": 773, "symmetry": "B3g", "kinetic_energy_and_motion": "B 100%; stretches B–B"}], "optical_modes_by_where_symmetry_allows_them": {"Raman": "4Ag + 2B1g + 4B2g + 2B3g", "infrared": "3B1u + B2u + 3B3u", "neither Raman nor infrared": "2Au"}}, "ground_state": {"method": "r²SCAN", "program": "dft", "energy_above_hull_meV_per_atom": 0, "magnetic_order": "none"}, "notes_on_the_results": {"notes": ["In r²SCAN the crystal has no gap, so any laser would be in resonance.", "A separate calculation of its harmonic spectrum, by frozen waves, found no imaginary mode at its own wavevectors."]}, "run_times": {"this_property": ["r²SCAN DFPT Γ-point phonons with their ground state (8 atoms, 1,008 k-points): 2.4 min on 16 vCPUs (AMD EPYC)."]}}